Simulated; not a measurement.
{"title": "HF turning NH₂ into NH₃, with H₂O as the proton's relay, on GaN(0001), with NH₂ on three in four of the top Ga atoms and NH₃ on the rest", "sort": "an anion's removal by an acid", "process": "chemical etching, by neutral molecules or atoms in a vacuum, with no ions, light or solvent", "equation": "*Ga + *NH₂ + HF(g) + H₂O(g) → *Ga–F + H₂O(g) + NH₃(g)", "notation": "A star marks an atom that is bound to the rest of the solid, a dot a dangling bond, and (g) one molecule or atom in the gas.", "surface": "GaN(0001), with NH₂ on three in four of the top Ga atoms and NH₃ on the rest.", "molecules": ["HF, hydrogen fluoride", "H₂O, water"], "series": [{"series": "A molecule parts over two of the surface's atoms (the proton's relay: H₂O; the surface: GaN(0001), with NH₂ on three in four of the top Ga atoms and NH₃ on the rest; the atoms to which its halves are drawn: Ga and NH₂)", "what_changes": "the etchant", "here": "HF"}, {"series": "A molecule parts over two of the surface's atoms (the etchant: HF; the surface: GaN(0001), with NH₂ on three in four of the top Ga atoms and NH₃ on the rest; the atoms to which its halves are drawn: Ga and NH₂)", "what_changes": "the proton's relay", "here": "H₂O"}, {"series": "A molecule parts over two of the surface's atoms (the etchant: HF; the proton's relay: H₂O; the atoms to which its halves are drawn: a cation and NH₂)", "what_changes": "the surface and its site", "here": "GaN(0001), with NH₂ on three in four of the top Ga atoms and NH₃ on the rest; Ga and NH₂"}], "method": {"slab": "The slab was cut from the bulk crystal, with 4 bilayers, and H on three in four of the back's N atoms, which fills its bands. The lowest 2 bilayers and those H are held. The best arrangements from annealing with the learned potential PET-MAD-S were at most 0.01 eV lower in DFT. For this record DFT relaxed all but the 57 held atoms of the slab's 144 (Ga₄₈N₆₀H₃₆), in a periodic cell of 11.01 by 11.01 Å at 120° (1.05 nm²) that is 27.5 Å high.", "dft": "Plane-wave PAW DFT in our DFT code, with a cutoff of 570 eV (around which the plane waves fade out), a 2×2 mesh of k-points shifted from Γ by 0.5 and 0.5 of a step, Gaussian smearing of 0.01 eV and a dipole correction. Each gas is one molecule in a box, at the same cutoff. Structures were converged on r²SCAN+rVV10's own forces, to 0.03 eV/Å unless a doubt says otherwise, by our optimiser, in which a learned potential only chooses the next point. Each energy is then a single point with a search for lower electronic states, magnetic ones included. The values in HSE06-D3(BJ), rev-vdW-DF2, RPBE and ωB97M-V are such single points on r²SCAN+rVV10's structures, and not those methods' own minima or saddles. RPBE has no dispersion term, so can put a state that dispersion binds, as it does a large adsorbed molecule, far too high. VASP 6.6.1 repeated r²SCAN+rVV10's single points, with its own PAW datasets and a cutoff of 600 eV.", "search": "Paths were searched with the potential PET-MAD (PET-MAD-S 1.6, learned from r²SCAN without spin), with D3(BJ) added. From 5 choices of reacting atoms it relaxed 189 poses with the bonds half made, tried to climb from 28 of them to saddles, and drove the bonds from 16 other starts, and found 20 paths, repeats included. The choices were of these sorts: over two bonded atoms; over two atoms that aren't bonded. 6 of the lowest paths were then tried in DFT. The record gives one that runs downhill from the gas if there is one, and otherwise the lowest, preferring those without side reactions. Each saddle has a negative curvature in DFT, and was followed down on both sides. A lower path, or another reaction altogether, may exist. Any barrier between the gas and the path's start wasn't searched for in DFT. Beside those counts, a second search from 34 new starts, with another learned potential, offered DFT no further path. The lowest product was also sought by a second search, from new starts.", "zero_point_terms": "They are harmonic, from the vibrations of 18 atoms at and around the reacting bonds, with all the others held.", "warnings": "The optimiser's points go through the program's interface for dynamics, which can warn of a trajectory's energy whenever the search jumps to an unrelated structure. A real change of electronic state at a given structure shows against its single point, and is then listed as a doubt."}, "known_errors": ["This sort of step hasn't been checked against measurements. Where 17 saddles from the same search were set against experiments, mostly for small molecules on silicon and metals, r²SCAN+rVV10's energy from the gas was off by 0.38 eV on average (70% of their mean size), and too low in 16.", "In a random 44 steps with a whole barrier, a harder search from another seed moved that by a mean 0.04 eV (3%), and lowered no highest saddle by over 0.05 eV, but in two it found only a barrier 0.3 or 0.5 eV (5 or 48%) higher. Of eight with a partial or stray path, it lowered one by 1.05 eV (75% of those barriers' mean). Of 11 with no barrier, it gave a saddle in one. ", "Energies are electronic ones, extrapolated to no smearing, with no zero-point, thermal or entropy terms and no spin–orbit coupling. They hold for this slab and coverage, and the slab's size wasn't varied for this case."], "doubts": ["The slab is undoped, so the field of the crystal's spontaneous polarisation isn't screened by carriers.", "Some of these results are doubtful; see the notes after them."], "reacting_bonds": {"mechanism_searched": "The molecule's F goes to Ga. Its H goes to NH₂, which leaves as NH₃. The proton goes by way of H₂O, which takes it and gives up one of its own.", "site_and_mechanism": "over two atoms that aren't bonded", "bonds_to_form": ["Ga86–F145", "O147–H146", "N119–H148"], "bonds_to_break": ["F145–H146", "O147–H148"], "bonds_free_to_break_or_stay": ["N119–Ga89"]}, "outcome": "Two saddles were found on the path.", "values": [{"quantity": "barrier", "definition": "The energy of saddle 2 less that of intermediate 2. It's the path's largest rise from a minimum to a later saddle.", "eV": {"r²SCAN+rVV10": 1.39, "HSE06-D3(BJ)": 1.46, "rev-vdW-DF2": 1.49, "RPBE": 1.77, "ωB97M-V": 1.4, "r²SCAN+rVV10 in VASP": 1.38}, "agreement": "The slab's 4 methods with dispersion span 0.10 eV, or 7% of r²SCAN+rVV10's value.", "zero_point_term_to_add_eV": {"r²SCAN+rVV10": 0.0}}, {"quantity": "saddle's energy from the gas", "definition": "The energy of saddle 2 less that of the reactants apart. It's negative where the saddle lies below the gas's level.", "eV": {"r²SCAN+rVV10": -0.04, "HSE06-D3(BJ)": 0.16, "rev-vdW-DF2": 0.21, "RPBE": 1.15, "ωB97M-V": 0.18, "r²SCAN+rVV10 in VASP": -0.06}, "agreement": "The slab's 4 methods with dispersion disagree on the sign, and span 0.25 eV. RPBE, without dispersion, has the opposite sign to r²SCAN+rVV10.", "zero_point_term_to_add_eV": {"r²SCAN+rVV10": 0.23}}, {"quantity": "reverse barrier", "definition": "The energy of saddle 1 less that of intermediate 2. It's the largest such rise on the way back from the path's end.", "eV": {"r²SCAN+rVV10": 0.71, "HSE06-D3(BJ)": 0.77, "rev-vdW-DF2": 0.71, "RPBE": 0.73, "ωB97M-V": 0.83, "r²SCAN+rVV10 in VASP": 0.72}, "agreement": "The slab's 4 methods with dispersion span 0.12 eV, or 17% of r²SCAN+rVV10's value.", "zero_point_term_to_add_eV": {"r²SCAN+rVV10": -0.17}}, {"quantity": "adsorption energy", "definition": "The energy of the adsorbed complex less that of the reactants apart. It's negative where the gas binds, before it reacts. Only places near the reacting sites were searched.", "eV": {"HSE06-D3(BJ)": -0.96, "rev-vdW-DF2": -0.95, "RPBE": -0.46, "ωB97M-V": -0.92, "r²SCAN+rVV10 in VASP": -1.07}, "zero_point_term_to_add_eV": {"r²SCAN+rVV10": 0.18}}, {"quantity": "reaction energy", "definition": "The energy of the products apart less that of the reactants apart. It's negative where the step releases energy. The surface after was relaxed from this path's end, and may not be in its lowest form.", "eV": {"r²SCAN+rVV10": -1.29, "HSE06-D3(BJ)": -1.15, "rev-vdW-DF2": -1.25, "RPBE": -1.54, "ωB97M-V": -1.24, "r²SCAN+rVV10 in VASP": -1.27}, "agreement": "The slab's 4 methods with dispersion agree on the sign, and span 0.14 eV, or 11% of r²SCAN+rVV10's value. RPBE, without dispersion, has the same sign as r²SCAN+rVV10.", "zero_point_term_to_add_eV": {"r²SCAN+rVV10": 0.0}}, {"quantity": "reaction energy before anything leaves", "definition": "The energy of the path's end less that of the reactants apart.", "eV": {"r²SCAN+rVV10": -0.34, "HSE06-D3(BJ)": -0.03, "rev-vdW-DF2": 0.02, "RPBE": 1.09, "ωB97M-V": -0.11, "r²SCAN+rVV10 in VASP": -0.35}, "agreement": "The slab's 4 methods with dispersion lie on both sides of zero, and span 0.36 eV, or 106% of r²SCAN+rVV10's value. RPBE, without dispersion, has the opposite sign to r²SCAN+rVV10.", "zero_point_term_to_add_eV": {"r²SCAN+rVV10": 0.28}}, {"quantity": "desorption energy of what leaves", "definition": "The energy of the products apart less that of the path's end. It includes the surface's relaxation afterwards, and no barrier to it was searched for.", "eV": {"r²SCAN+rVV10": -0.95, "HSE06-D3(BJ)": -1.12, "rev-vdW-DF2": -1.27, "RPBE": -2.63, "ωB97M-V": -1.13, "r²SCAN+rVV10 in VASP": -0.92}, "agreement": "The slab's 4 methods with dispersion agree on the sign, and span 0.32 eV, or 34% of r²SCAN+rVV10's value. RPBE, without dispersion, has the same sign as r²SCAN+rVV10.", "zero_point_term_to_add_eV": {"r²SCAN+rVV10": -0.27}}], "rate_constants": {"about": "log₁₀ of rates in s⁻¹ over one saddle at one site, by harmonic transition-state theory. Each takes its method's energies, and r²SCAN+rVV10's quantum vibrations of the atoms that the zero-point terms cover, with those under 50 cm⁻¹ raised to that. The spread is that of the methods with dispersion. It isn't the whole error, since tunnelling, other paths, anharmonic motion and the other atoms' entropy are left out. None is given where a barrier is too low for the theory, or from a molecule that the method binds by under 3kT. They haven't been checked against measurements, and aren't rates of growth or etching.", "tables": [{"of": "From intermediate 2 over saddle 2.", "rates": [{"celsius": 25, "log10_per_second": {"r²SCAN+rVV10": -10.5, "HSE06-D3(BJ)": -11.7, "rev-vdW-DF2": -12.2, "RPBE": -16.9, "ωB97M-V": -10.6}, "spread_in_decades": 1.7}, {"celsius": 250, "log10_per_second": {"r²SCAN+rVV10": -0.2, "HSE06-D3(BJ)": -0.9, "rev-vdW-DF2": -1.2, "RPBE": -3.8, "ωB97M-V": -0.2}, "spread_in_decades": 1.0}, {"celsius": 600, "log10_per_second": {"r²SCAN+rVV10": 5.3, "HSE06-D3(BJ)": 4.9, "rev-vdW-DF2": 4.7, "RPBE": 3.1, "ωB97M-V": 5.3}, "spread_in_decades": 0.6}]}]}, "notes": ["Where two minima follow each other on the path, the saddle between them wasn't located. They can differ in conformation or in bonding."], "states": {"about": "All of these are r²SCAN+rVV10's, unless a key names another method. An atom's number is its place in the cell, and a bonded neighbour is any atom within about 1.3 times the sum of the covalent radii, which at a saddle can be a mere contact. Energies count from the surface before the step, with any arriving gas far away. An imaginary wavenumber is from DFT's curvature along a direction that the optimiser's model gave, so its size is a lower limit. Stiff vibrations are the harmonic ones above 1300 cm⁻¹, of the atoms around the reacting bonds alone. A slab's gap and edges are those of the whole thin slab at its k-points, surface states and underside included, so they aren't the material's own. Those points omit Γ, so they can overstate even the slab's gap, and serve only to compare states. Where a molecule has no bound empty level, its LUMO is a state of its box. The dipole is the whole cell's, and is positive where its positive end is on top.", "in_order": [{"state": "the surface before the step", "is": "a minimum", "lengths_Å": {"N119–Ga89": 1.92}, "stiff_vibrations_per_cm": [1530, 1627, 3349, 3488, 3511, 3579], "bonded_neighbours_Å": {"Ga86": "N110 1.91, N77 1.94, N73 1.95, N74 1.96", "Ga89": "N119 1.92, N77 1.95, N79 1.95, N76 1.95", "N119": "H120 1.02, H121 1.02, Ga89 1.92"}, "bader_charges_e": {"Ga86": 1.69, "Ga89": 1.67, "N119": -1.32}, "gap_eV": {"r²SCAN+rVV10": 3.07, "HSE06-D3(BJ)": 3.78}, "band_edges_from_the_vacuum_eV": {"r²SCAN+rVV10": {"highest_filled": -5.35, "lowest_empty": -2.28}, "HSE06-D3(BJ)": {"highest_filled": -5.89, "lowest_empty": -2.11}}, "dipole_e_Å": -0.53}, {"state": "the first arriving gas", "is": "a molecule of HF", "lengths_Å": {"F145–H146": 0.92}, "stiff_vibrations_per_cm": [4095], "bonded_neighbours_Å": {"F145": "H146 0.92", "H146": "F145 0.92"}, "bader_charges_e": {"F145": -0.72, "H146": 0.72}, "homo_lumo_gap_eV": {"r²SCAN+rVV10": 9.73, "HSE06-D3(BJ)": 10.74}}, {"state": "the second arriving gas", "is": "a molecule of H₂O", "lengths_Å": {"O147–H148": 0.96}, "stiff_vibrations_per_cm": [1643, 3811, 3912], "bonded_neighbours_Å": {"O147": "H148 0.96, H149 0.96", "H148": "O147 0.96"}, "bader_charges_e": {"O147": -1.14, "H148": 0.57}, "homo_lumo_gap_eV": {"r²SCAN+rVV10": 7.22, "HSE06-D3(BJ)": 7.97}}, {"state": "the adsorbed complex", "is": "a minimum off the path, the lowest that was found with the gas whole, which may lie at another site", "lengths_Å": {"O147–H146": 1.57, "F145–H146": 0.97, "O147–H148": 1.01, "H148–N119": 1.74, "F145–H111": 2.16}, "bonded_neighbours_Å": {"H111": "N110 1.02", "N119": "H120 1.02, H121 1.03, Ga89 1.94", "F145": "H146 0.97", "H146": "F145 0.97", "O147": "H149 0.96, H148 1.01", "H148": "O147 1.01"}, "bader_charges_e": {"H111": 0.39, "N119": -1.35, "F145": -0.79, "H146": 0.73, "O147": -1.21, "H148": 0.61, "sum over the atoms from the gas": -0.08}, "gap_eV": {"r²SCAN+rVV10": 3.07, "HSE06-D3(BJ)": 3.78}, "dipole_e_Å": -0.68}, {"state": "the path's start", "is": "a minimum", "energy_eV": -0.84, "lengths_Å": {"Ga86–F145": 4.65, "O147–H146": 1.47, "N119–H148": 1.71, "F145–H146": 0.99, "O147–H148": 1.01, "N119–Ga89": 1.94}}, {"state": "saddle 1", "is": "a saddle", "energy_eV": -0.71, "lengths_Å": {"Ga86–F145": 4.47, "O147–H146": 1.24, "N119–H148": 1.28, "F145–H146": 1.12, "O147–H148": 1.22, "N119–Ga89": 1.96}, "angles_deg": {"H146–F145–Ga86": 91, "F145–H146–O147": 167, "H148–O147–H146": 90, "O147–H148–N119": 158, "Ga89–N119–H148": 139}, "imaginary_wavenumber_per_cm": 916, "bonded_neighbours_Å": {"Ga86": "N110 1.88, N74 1.95, N77 1.95, N73 1.96", "Ga89": "N77 1.91, N79 1.94, N76 1.94, N119 1.96", "N119": "H121 1.02, H120 1.02, H148 1.28, Ga89 1.96", "F145": "H146 1.12", "H146": "F145 1.12, O147 1.24", "O147": "H149 0.96, H148 1.22, H146 1.24", "H148": "O147 1.22, N119 1.28"}, "bader_charges_e": {"Ga86": 1.69, "Ga89": 1.68, "N119": -1.27, "F145": -0.8, "H146": 0.68, "O147": -1.21, "H148": 0.57}, "gap_eV": {"r²SCAN+rVV10": 2.99, "HSE06-D3(BJ)": 3.74}, "dipole_e_Å": -0.98}, {"state": "intermediate 1", "is": "a minimum", "energy_eV": -1.35, "lengths_Å": {"Ga86–F145": 4.28, "O147–H146": 0.99, "N119–H148": 1.03, "F145–H146": 1.71, "O147–H148": 2.48, "N119–Ga89": 1.95}}, {"state": "intermediate 2", "is": "a minimum", "energy_eV": -1.43, "lengths_Å": {"Ga86–F145": 4.21, "O147–H146": 0.99, "N119–H148": 1.05, "F145–H146": 1.61, "O147–H148": 3.37, "N119–Ga89": 1.96}, "bonded_neighbours_Å": {"Ga86": "N110 1.88, N74 1.95, N77 1.95, N73 1.96", "Ga89": "N76 1.92, N77 1.92, N79 1.93, N119 1.96", "N119": "H120 1.02, H121 1.05, H148 1.05, Ga89 1.96", "F145": "none", "H146": "O147 0.99", "O147": "H149 0.96, H146 0.99", "H148": "N119 1.05"}, "bader_charges_e": {"Ga86": 1.69, "Ga89": 1.69, "N119": -1.31, "F145": -0.81, "H146": 0.65, "O147": -1.24, "H148": 0.47}, "gap_eV": {"r²SCAN+rVV10": 3.02, "HSE06-D3(BJ)": 3.76}, "dipole_e_Å": -0.8}, {"state": "saddle 2", "is": "a saddle", "energy_eV": -0.04, "lengths_Å": {"Ga86–F145": 2.9, "O147–H146": 0.98, "F145–H146": 1.7, "O147–H148": 3.66, "N119–Ga89": 1.98}, "angles_deg": {"H146–F145–Ga86": 151, "F145–H146–O147": 157, "H148–O147–H146": 59, "O147–H148–N119": 60, "Ga89–N119–H148": 103}, "imaginary_wavenumber_per_cm": 130, "bonded_neighbours_Å": {"Ga86": "N110 1.89, N77 1.96, N74 1.97, N73 1.97", "Ga89": "N77 1.92, N76 1.93, N79 1.97, N119 1.98", "F145": "none", "H146": "O147 0.98", "O147": "H149 0.96, H146 0.98", "H148": "N119 1.06"}, "bader_charges_e": {"Ga86": 1.69, "Ga89": 1.71, "N119": -1.29, "F145": -0.83, "H146": 0.62, "O147": -1.21, "H148": 0.48}, "gap_eV": {"r²SCAN+rVV10": 3.05, "HSE06-D3(BJ)": 3.78}, "dipole_e_Å": -0.54}, {"state": "the path's end", "is": "a minimum", "energy_eV": -0.34, "lengths_Å": {"Ga86–F145": 2.39, "O147–H146": 0.98, "N119–H148": 1.07, "F145–H146": 1.69, "O147–H148": 3.19, "N119–Ga89": 2.05}, "bonded_neighbours_Å": {"Ga86": "N110 1.91, N77 1.96, N73 1.97, N74 1.99, F145 2.39", "Ga89": "N77 1.94, N76 1.94, N79 2.00, N119 2.05, F145 2.12", "N119": "H120 1.01, H121 1.02, H148 1.07, Ga89 2.05", "F145": "Ga89 2.12, Ga85 2.23, Ga86 2.39", "H146": "O147 0.98", "O147": "H149 0.96, H146 0.98", "H148": "N119 1.07"}, "bader_charges_e": {"Ga86": 1.73, "Ga89": 1.76, "N119": -1.25, "F145": -0.83, "H146": 0.62, "O147": -1.2, "H148": 0.48}, "gap_eV": {"r²SCAN+rVV10": 3.06, "HSE06-D3(BJ)": 3.78}, "dipole_e_Å": -0.38, "other_bonds_since_the_reactants": "Ga85–F145 and Ga89–F145 formed"}, {"state": "the surface after the step", "is": "a minimum", "lengths_Å": {"Ga86–F145": 3.63}, "stiff_vibrations_per_cm": [1558, 3474, 3570], "bonded_neighbours_Å": {"Ga86": "N110 1.91, N74 1.95, N73 1.95, N77 1.95", "Ga89": "F145 1.85, N77 1.92, N79 1.92, N76 1.92", "F145": "Ga89 1.85"}, "bader_charges_e": {"Ga86": 1.68, "Ga89": 1.76, "F145": -0.8}, "gap_eV": {"r²SCAN+rVV10": 3.06, "HSE06-D3(BJ)": 3.78}, "band_edges_from_the_vacuum_eV": {"r²SCAN+rVV10": {"highest_filled": -5.54, "lowest_empty": -2.48}, "HSE06-D3(BJ)": {"highest_filled": -6.1, "lowest_empty": -2.33}}, "dipole_e_Å": -0.65, "other_bonds_since_the_reactants": "Ga89–F145 formed"}, {"state": "the first leaving gas", "is": "a molecule of H₂O", "lengths_Å": {"O147–H146": 0.96}, "stiff_vibrations_per_cm": [1642, 3814, 3913], "bonded_neighbours_Å": {"H146": "O147 0.96", "O147": "H146 0.96, H149 0.96"}, "bader_charges_e": {"H146": 0.57, "O147": -1.14}, "homo_lumo_gap_eV": {"r²SCAN+rVV10": 7.22, "HSE06-D3(BJ)": 7.97}}, {"state": "the second leaving gas", "is": "a molecule of NH₃", "lengths_Å": {"N119–H148": 1.01}, "stiff_vibrations_per_cm": [1669, 1669, 3475, 3591, 3592], "bonded_neighbours_Å": {"N119": "H120 1.01, H121 1.01, H148 1.01", "H148": "N119 1.01"}, "bader_charges_e": {"N119": -1.05, "H148": 0.35}, "homo_lumo_gap_eV": {"r²SCAN+rVV10": 6.23, "HSE06-D3(BJ)": 6.76}}]}, "structures": {"about": "Positions in Å of the reacting groups and the atoms that hold them, with the vacuum along +z. The minima and saddles are r²SCAN+rVV10's. The slab is periodic in its plane, so two bonded atoms may be printed a cell apart.", "the path's start": "N73 -1.84 6.36 14.74; N74 -1.83 9.52 14.72; N76 0.91 4.78 14.75; N77 0.92 7.95 14.73; N79 3.67 6.35 14.74; Ga85 -0.94 4.76 15.31; Ga86 -0.91 7.95 15.40; Ga89 1.83 6.38 15.38; N110 -0.82 8.10 17.28; N119 1.95 6.39 17.31; H120 2.76 5.81 17.51; H121 1.16 5.87 17.70; F145 -0.28 6.15 19.64; H146 0.48 6.78 19.78; O147 1.67 7.63 19.67; H148 1.87 7.36 18.72; H149 1.43 8.56 19.64", "saddle 1": "N73 -1.84 6.36 14.74; N74 -1.83 9.52 14.72; N76 0.91 4.78 14.75; N77 0.91 7.95 14.72; N79 3.67 6.35 14.74; Ga85 -0.94 4.76 15.32; Ga86 -0.92 7.95 15.41; Ga89 1.83 6.39 15.33; N110 -0.82 8.09 17.29; N119 1.93 6.30 17.28; H120 2.79 5.76 17.43; H121 1.18 5.70 17.62; F145 -0.12 6.12 19.42; H146 0.77 6.79 19.56; O147 1.80 7.45 19.46; H148 1.91 7.09 18.29; H149 1.57 8.38 19.53", "saddle 2": "N73 -1.82 6.37 14.78; N74 -1.84 9.54 14.69; N76 0.89 4.78 14.78; N77 0.91 7.93 14.76; N79 3.69 6.35 14.71; Ga85 -0.95 4.76 15.41; Ga86 -0.92 7.98 15.46; Ga89 1.84 6.36 15.36; N110 -0.90 8.45 17.29; N119 2.44 6.59 17.23; H120 3.37 6.19 17.37; H121 1.75 6.18 17.84; F145 0.11 6.12 17.43; H146 0.38 5.68 19.04; O147 0.89 5.37 19.82; H148 2.37 7.64 17.37; H149 0.24 5.02 20.44", "the path's end": "N73 -1.84 6.37 14.76; N74 -1.83 9.52 14.71; N76 0.91 4.75 14.72; N77 0.91 7.94 14.75; N79 3.66 6.36 14.75; Ga85 -0.92 4.79 15.39; Ga86 -0.90 7.94 15.49; Ga89 1.77 6.34 15.42; N110 -0.97 8.42 17.33; N119 2.48 6.56 17.33; H120 3.44 6.25 17.38; H121 1.96 6.16 18.10; F145 0.13 6.21 16.76; H146 0.19 6.01 18.43; O147 0.42 6.02 19.38; H148 2.36 7.62 17.42; H149 0.12 5.18 19.74"}, "notes_on_the_results": {"doubts": ["What leaves is still bonded at the path's end (Ga89–N119), yet its leaving costs little or nothing. The surface's rearrangement afterwards probably hides that cost, so the desorption energy and the largest rise may be far too low."]}, "run_times": ["search for the step's paths with the learned potential PET-MAD and D3(BJ) (149 atoms): 7,115 s on 16 vCPUs (Intel Xeon).", "starts for a second search with the learned potential PET-MAD and D3(BJ) (149 atoms): 318 s on 8 vCPUs (Intel Xeon).", "searches for saddles and their ends with a learned potential, and not DFT (149 atoms): 43 s on one shared H100.", "r²SCAN+rVV10 relaxation in our DFT code, with the learned potential PET-MAD choosing the steps, 13 runs (142 to 149 atoms): 65 to 421 s each on 16 vCPUs (AMD EPYC, Intel Xeon).", "r²SCAN+rVV10 single point in our DFT code, with a search for lower electronic states, 19 runs (142 to 149 atoms): 107 to 556 s each on 16 vCPUs (AMD EPYC, Intel Xeon).", "r²SCAN+rVV10 relaxation of a molecule in our DFT code, with the learned potential PET-MAD choosing the steps, 5 runs (2 to 4 atoms): 11 to 32 s each on 8 vCPUs (AMD EPYC, Intel Xeon).", "r²SCAN+rVV10 single point of a molecule in our DFT code, with a search for lower electronic states, 5 runs (2 to 4 atoms): 12 to 27 s each on 8 vCPUs (AMD EPYC, Intel Xeon).", "r²SCAN+rVV10 search for saddles and their ends in our DFT code, with the learned potential PET-MAD choosing the steps (149 atoms): 5,871 s on 16 vCPUs (Intel Xeon).", "search for the lowest product with the learned potential PET-MAD and D3(BJ), 2 runs (146 to 149 atoms): 321 to 449 s each on 16 vCPUs (AMD EPYC).", "first guesses at the step's saddles with the learned potential PET-MAD and D3(BJ) (146 atoms): 298 s on 16 vCPUs (Intel Xeon).", "relaxations with a learned potential, and not DFT (142 atoms): 37 s on one shared H100.", "checks of the proposed structures with the learned potential PET-MAD and D3(BJ) (146 atoms): 31 s on 8 vCPUs (AMD EPYC).", "relaxations with the learned potential PET-MAD and D3(BJ) (142 atoms): 47 s on 8 vCPUs (Intel Xeon).", "rev-vdW-DF2 single point in our DFT code, with a search for lower electronic states, 2 runs (142 to 144 atoms): 82 to 137 s each on 16 vCPUs (AMD EPYC, Intel Xeon).", "RPBE single point in our DFT code, with a search for lower electronic states, 2 runs (142 to 144 atoms): 73 to 97 s each on 16 vCPUs (AMD EPYC).", "HSE06-D3(BJ) single point in our DFT code, with a search for lower electronic states (142 atoms): 860 s on 16 vCPUs (AMD EPYC).", "ωB97M-V single point in our DFT code, with a search for lower electronic states (142 atoms): 4,145 s on 16 vCPUs (Intel Xeon).", "rev-vdW-DF2 single point of a molecule in our DFT code, with a search for lower electronic states, 4 runs (2 to 4 atoms): 9 to 29 s each on 8 vCPUs (AMD EPYC, Intel Xeon).", "RPBE single point of a molecule in our DFT code, with a search for lower electronic states, 4 runs (2 to 4 atoms): 6 to 17 s each on 8 vCPUs (AMD EPYC, Intel Xeon).", "HSE06-D3(BJ) single point of a molecule in our DFT code, with a search for lower electronic states, 4 runs (2 to 4 atoms): 10 to 24 s each on 8 vCPUs (AMD EPYC, Intel Xeon).", "ωB97M-V single point of a molecule in our DFT code, with a search for lower electronic states, 4 runs (2 to 4 atoms): 29 to 79 s each on 8 vCPUs (AMD EPYC, Intel Xeon).", "HSE06-D3(BJ) single point in our DFT code, with a search for lower electronic states (144 atoms): 25 s on one H200.", "ωB97M-V single point in our DFT code, with a search for lower electronic states (144 atoms): 53 s on one H200.", "rev-vdW-DF2 single points on 6 structures in our DFT code, with a search for lower electronic states (149 atoms): 842 s on 16 vCPUs (Intel Xeon).", "RPBE single points on 6 structures in our DFT code, with a search for lower electronic states (149 atoms): 1,565 s on 16 vCPUs (Intel Xeon).", "HSE06-D3(BJ) single points on 6 structures in our DFT code, with a search for lower electronic states (149 atoms): 6,458 s on 16 vCPUs (Intel Xeon).", "ωB97M-V single points on 6 structures in our DFT code, with a search for lower electronic states (149 atoms): 23,205 s on 16 vCPUs (AMD EPYC).", "r²SCAN+rVV10 force constants by finite differences in our DFT code, 7 runs (142 to 149 atoms): 1,296 to 5,457 s each on 16 vCPUs (AMD EPYC, Intel Xeon).", "r²SCAN+rVV10 force constants by finite differences in our DFT code, 4 runs (2 to 4 atoms): 25 to 96 s each on 8 vCPUs (AMD EPYC, Intel Xeon)."]}